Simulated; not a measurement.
{"formula": "Sc4MgZnAl2", "space_group": "R-3m", "property": "orbital make-up of the electronic states", "method": {"name": "r²SCAN, with Löwdin's projections of the states", "program": "our DFT code", "known_error": "In our tests on 61 crystals, our DFT code and VASP agreed within 0.05 eV on a centre and 1 point on a share nine times in ten, but another choice of orbitals often changes a share by 10 to 60% of itself, and typically moves a centre by 0.1 eV, or by 0.3 for an early metal's d and 0.7 for a metal's p."}, "notes": ["Our DFT code projects the states on free atoms' orbitals, made orthogonal by Löwdin's method, and our own script averages over energy, so counts and shares are approximate.", "A shell's centre is the mean energy of the middle 80% of its filled states, over all its element's atoms, and its marks are the means around their 10% and 90% points. Its count includes its share of the bonds, so a formally empty shell has one too.", "In our tests against measurement (in arXiv:1505.05245 and arXiv:2007.11150), r²SCAN put the d states of Zn and Cd 1.6 to 3.2 eV too high.", "Energies are from the Fermi level, and states are counted down to −17 eV. A shell may have gaps between its marks, so its centre is a mean and needn't be a level. Weight in a distant band can pull a mark far out, and the centre too.", "Densities of states are of both spins, and are converged to about 5%, except beside narrow peaks and in dips. Those at the Fermi level are averaged over about 0.1 eV, so beside a steep edge they take in its tail.", "The rest of the states lies in shells that aren't named, such as most elements' outer s, or in no orbital, as between the atoms. Most metals' empty p shells aren't projected on, so their neighbours' counts and shares take in part of that weight.", "The d shell of Sc is wide enough to take in part of the neighbours' states, so its weight in the filled states and at the Fermi level can be too high."], "structure": {"cell": {"a": 4.824, "c": 23.652}, "sites": [["Sc", "6c", 0, 0, 0.1294], ["Sc", "6c", 0, 0, 0.3802], ["Mg", "3a", 0, 0, 0], ["Zn", "3b", 0, 0, 0.5], ["Al", "6c", 0, 0, 0.2546]], "relaxed_in": "r²SCAN", "starting_structure": "a calculated one from the Alexandria database"}, "values": {"filled_shells": {"Sc 3d": {"electrons_per_atom": 2.0, "centre_eV": -1.46, "lower_mark_eV": -4.1, "upper_mark_eV": -0.2}, "Zn 3d": {"electrons_per_atom": 9.9, "centre_eV": -7.31, "lower_mark_eV": -7.4, "upper_mark_eV": -7.3}, "Al 3p": {"electrons_per_atom": 3.0, "centre_eV": -2.11, "lower_mark_eV": -4.5, "upper_mark_eV": -0.9}}, "states_at_the_fermi_level_per_eV_per_atom": 0.63, "mean_states_per_eV_per_atom_in_ranges_from_the_fermi_level": {"−1.5 to 0 eV": 0.63, "−0.3 to 0 eV": 0.68, "0 to 0.3 eV": 0.56, "0 to 1.5 eV": 0.85}, "shares_at_the_fermi_level_percent": {"Sc 3d": 82, "Al 3p": 3, "the rest": 14}, "states_at_the_fermi_level_per_eV_per_atom_of_its_element": {"Sc 3d": 1.04, "Zn 3d": 0.021, "Al 3p": 0.077}}, "ground_state": {"method": "r²SCAN", "program": "our DFT code", "energy_above_hull_meV_per_atom": 0, "magnetic_order": "none"}, "notes_on_the_results": {"notes": ["Within 1.5 eV of the Fermi level the density of states, per eV and atom and averaged over about 0.1 eV, is highest (1.55) at the upper end of that range. Within 1.5 eV of the Fermi level it is lowest (0.48) at −0.40 eV."]}, "run_times": {"this_property": ["Our DFT code, r²SCAN single point with density of states (8 atoms, 9×9×9 k-mesh, 16×16×16 k-mesh for the density of states): 20 s on 16 vCPUs (AMD EPYC)."]}}